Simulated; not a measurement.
{"formula": "Cs3Bi2I6Cl3", "space_group": "P-3m1", "property": "the band gap in LAK, TASK, mTASK or HLE17, semilocal stand-ins for a hybrid", "method": {"name": "a meta-GGA made for gaps, starting from the crystal as relaxed in r²SCAN+rVV10", "program": "VASP 6.6.1", "settings": {"functional": "LAK"}, "run_in": "LAK", "in_general": "Each meta-GGA is self-consistent on the ground state's structure and magnetic order, without spin–orbit coupling. Against measured gaps, our mean signed errors for s–p semiconductors and for insulators over 4.5 eV were: TASK +0.1 and −0.5 eV, mTASK +0.4 and +0.5, LAK −0.2 and −2.4, HLE17 −0.3 and −1.7, and r²SCAN −0.6 and −2.5. All were low for oxides with empty d shells, and TASK averaged −0.7 in oxides and fluorides. VASP gives the levels, and our own scripts find the band edges. Any check in GPAW calls Libxc through a wrapper of our own for LAK and HLE17, and makes some of its PAW files afresh."}, "values": {"band_gap_in_LAK_in_eV": 2.41, "excess_of_the_least_direct_gap_over_the_band_gap_in_LAK_in_eV": 0.02}, "structure": {"cell": {"a": 8.231, "c": 9.941}, "sites": [["Cs", "1a", 0, 0, 0], ["Cs", "2d", "1/3", "2/3", 0.3148], ["Bi", "2d", "1/3", "2/3", 0.8353], ["I", "6i", 0.163, 0.837, 0.67], ["Cl", "3e", 0.5, 0, 0]], "relaxed_in": "r²SCAN+rVV10", "starting_structure": "a calculated one, made by putting other elements into a structure from the Materials Project or the Crystallography Open Database and relaxing it with the learned potential PET-OMat"}, "notes_on_the_results": {"notes": ["Band gap in LAK, by VASP, on the structure that r²SCAN+rVV10 gave: 2.41 eV, indirect, from a point near k = (0.13, 0, 0) to Γ. At their nearest, the two edges' k-points lie 0.12 Å⁻¹ apart. The least direct gap is 2.43 eV, at Γ. Here k is in the reciprocal axes of the conventional cell.", "Band gap in r²SCAN+rVV10 itself, by our DFT code in the ground state: 2.26 eV, indirect, from a point near k = (0.12, 0.08, 0) to Γ."]}, "run_times": {"this_calculation": ["VASP, LAK ground state and band-edge search (14 atoms, 18 k-points): 13 min on 16 vCPUs (AMD EPYC)."]}}